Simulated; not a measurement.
{"formula": "Mg2Mn3VS8", "space_group": "C2/m", "property": "band gap and magnetic moments under pressure", "method": {"name": "r²SCAN, from cells of slightly less and more volume with the shape and atoms relaxed, at 0 K", "program": "dft", "known_error": "In our tests of r²SCAN on nine mostly stiff crystals without moments, the gap's dE/d ln V was on average 1.0 eV from the measured one and its dE/dP 7 meV per GPa, though a soft crystal's error per GPa can be many times that, and those tests say nothing of a magnet's slopes."}, "notes": ["The remaining notes are on the crystal's structure and ground state.", "r²SCAN can choose the wrong magnetic order, or give one to a crystal that really has none."], "caution": "The crystal's structure or ground state is in some doubt; see the notes after the results.", "structure": {"cell": {"a": 13.082, "b": 7.029, "c": 6.986, "beta": 122.07}, "sites": [["Mg", "4i", 0.3711, 0, 0.1139], ["Mn", "2a", 0, 0, 0], ["Mn", "4f", 0.25, 0.25, 0.5], ["V", "2c", 0, 0, 0.5], ["S", "4i", 0.2237, 0, 0.7061], ["S", "4i", 0.2413, 0, 0.2664], ["S", "8j", 0.0093, 0.2322, 0.253]], "relaxed_in": "r²SCAN", "starting_structure": "a calculated one from the Materials Project"}, "values": {"gap_slope_with_pressure_meV_per_GPa": -20.9, "gap_slope_with_log_volume_eV": 1.52, "least_direct_gap_slope_with_log_volume_eV": 1.07, "log_moment_slope_with_log_volume": 0.36, "hydrostatic_bulk_modulus_GPa": 72.5}, "ground_state": {"method": "r²SCAN", "program": "dft", "energy_above_hull_meV_per_atom": 54, "band_gap_eV": 0.09, "magnetic_order": "ferrimagnetic"}, "notes_on_the_results": {"notes": ["With 1% less and more volume (steps of 0.01 in ln V), and the shape and atoms relaxed, in the same magnetic order, the pressure changes by +0.74 and −0.71 GPa, which is a bulk modulus of 72.5 GPa. Each 1% of volume changes a by 0.35%, b by 0.31% and c by 0.31%, and the angles too.", "The r²SCAN gap changes by −15 meV when squeezed and by +15 meV when stretched, so dE/d ln V is 1.52 eV and dE/dP is −20.9 meV per GPa.", "The least direct gap changes by −11 meV when squeezed and by +10 meV when stretched, so its dE/d ln V is 1.07 eV and its dE/dP is −14.8 meV per GPa.", "The integral of the spin density's size, which is 1.07 μB per atom, changes by −0.36% when squeezed and by +0.36% when stretched, so d ln m/d ln V is 0.36. The net moment doesn't change.", "The remaining notes are on the crystal's structure and ground state.", "The crystal's relaxation began in space group R-3m with 14 atoms in the primitive cell, and didn't keep that symmetry.", "Against the structure on which the magnetic orders were first compared, the lowest one's relaxation strains the crystal by up to 7.6% and shifts atoms by up to 0.14 Å.", "Calculated moments can open a gap as narrow as this crystal's in one that is really a metal, as r²SCAN's do in TaSe₂, though a real gap may also be wider."]}, "run_times": {"this_property": ["r²SCAN relaxation in a fixed cell, 7 runs (14 atoms, 144 k-points, spin-polarised): from 24 s (2 steps) to 47 s (4 steps) on 16 vCPUs (AMD EPYC), summing to 4.5 min.", "r²SCAN single point with band energies, 3 runs (14 atoms, 144 k-points, spin-polarised): from 31 s to 2.6 min (both of those: bands at 147 k-points) on 16 vCPUs (AMD EPYC), summing to 3.9 min.", "Together these used 2.2 vCPU-hours."]}}